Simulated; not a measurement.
{"formula": "Mg2Pt3O8", "space_group": "C2/m", "property": "point defect", "of": {"defect": "Cl on O's site", "site": ["O", "4i", 0.3961, 0, 0.6274]}, "method": {"name": "HSE06 supercell at one k-point, with the atoms held where r²SCAN left them after a search in PBEsol, and corrected for its size", "program": "VASP 6.6.1, with our DFT code for the band gap and the permittivities, and pydefect 0.10.1 for the correction"}, "notes": ["Each charge's spin was chosen at a k-point that splits degenerate levels, and in PBEsol unless another came close there, so a higher one may be the true one. Only the nearest neighbours are listed, so longer bonds may be left out.", "In such a compound of Pt, HSE06's gap may be too wide as well as too narrow, and the levels' depths err with it.", "The remaining notes are on the crystal's structure and ground state.", "In our tests on compounds of Rh, Ir, Pd, Pt or Au with oxygen or a halogen, the gap in r²SCAN was typically 30 to 50% narrower than HSE06's, which may itself be too wide."], "caution": "Some of these results are doubtful; see the notes after them.", "structure": {"cell": {"a": 9.634, "b": 6.03, "c": 5.297, "beta": 100.75}, "sites": [["Mg", "4i", 0.2976, 0, 0.9202], ["Pt", "2a", 0, 0, 0], ["Pt", "4h", 0, 0.2516, 0.5], ["O", "4i", 0.1046, 0, 0.3645], ["O", "4i", 0.3961, 0, 0.6274], ["O", "8j", 0.1224, 0.2276, 0.8574]], "relaxed_in": "r²SCAN", "starting_structure": "a calculated one from the Alexandria database"}, "values": {"host_band_gap_eV": 3.04, "stable_charges": null, "transition_levels": [{"charges": "+1/0", "above_valence_band_eV": 2.19, "below_conduction_band_eV": 0.85}, {"charges": "0/-1", "above_valence_band_eV": null, "below_conduction_band_eV": null}]}, "ground_state": {"method": "r²SCAN", "program": "our DFT code", "energy_above_hull_meV_per_atom": 35, "magnetic_order": "none"}, "notes_on_the_results": {"notes": ["Charges from +1 to −1 were calculated, in a supercell of 78 atoms whose images lie 9.6 Å apart. There, at one mean-value k-point, away from Γ, VASP relaxed 14 defect structures with PBEsol, and then, with r²SCAN, the best at each charge that the defect held. A relaxation stops, often at its first step in the second functional, once it is predicted to gain under 4 meV more in the first or 8 meV in the second, and that gain is counted. One that runs out of steps may have up to 50 meV left. The size correction (after Kumagai and Oba) uses a static permittivity of 7.3 to 10.3 by axis. Of three sites it is on the one that is lowest at a charge of +1, by 0.30 and 0.55 eV in PBEsol. Its other charges were started only there, and on another site its levels may differ.", "VASP then ran HSE06 on three of the defect's structures and on the perfect cell, with the atoms held. Those are the states that were stable in r²SCAN or might become so, and the hybrid hasn't tested any other charge. The valence-band top is the perfect cell's highest level, moved by r²SCAN's step from its k-point to the true top, and the gap of 3.0 eV is HSE06's by our DFT code. These values leave out spin–orbit coupling, which widens the ground state's gap by 0.04 eV.", "The study in r²SCAN has these doubts. At a charge of −1, but for the move of the conduction-band bottom to HSE06's, electrons are bound hardly more deeply than in the perfect crystal, if at all, and may lie on the host. So that charge isn't counted. Whether a charge more negative than 0 is stable isn't known, since that turns on an energy that this method can't give. The hybrid ran only on its structures, so a level beside a charge of −1 isn't settled here either.", "As the Fermi level rises through the gap, the defect's charge seems to go from +1 to 0, then −1. (+1/0) lies 2.19 eV above the valence-band top and 0.85 eV below the conduction-band bottom. (0/−1) isn't settled, and came out 2.30 eV above the valence-band top and 0.74 eV below the conduction-band bottom.", "Counting from the valence-band top, the study from r²SCAN's energies, in the same gap, has (+1/0) at 1.98 eV; (0/−1) at 2.48 eV. Not all of that study's levels are settled.", "At a charge of +1, it has 2 Pt at 2.30 Å, 1 Mg at 2.48 Å and 1 O at 2.64 Å, where O had 1 Mg at 1.96 Å and 2 Pt at 1.99 Å, and lies 0.4 Å off the site, and one Mg atom has moved 0.8 Å away from the defect's site. At a charge of 0, with one unpaired electron and 63% of the atoms' spin on two Pt, it has 2 Pt at 2.33 Å, 1 Mg at 2.39 Å and 1 O at 2.59 Å, where O had 1 Mg at 1.96 Å and 2 Pt at 1.99 Å, and lies 0.5 Å off the site, and one Mg atom has moved 0.7 Å away from the defect's site. At a charge of −1, with two unpaired electrons and 64% of the atoms' spin on two Pt, it has 1 Mg at 2.28 Å, 2 Pt at 2.46 Å and 1 O at 2.54 Å, where O had 1 Mg at 1.96 Å and 2 Pt at 1.99 Å, and lies 0.6 Å off the site.", "The remaining notes are on the crystal's structure and ground state.", "Another structure of this formula, one built by analogy with a form of Ca₂Pt₃O₈, in space group R-3m, lies 8 meV per atom below the crystal."], "on_the_method": {"known_error": "Twenty donors' levels were 0.13 eV from measured ones on average, but the eight deeper than 0.1 eV were 0.3 off and the worst 1.2."}}, "run_times": {"this_property": ["Our DFT code, r²SCAN single point (13 atoms, 72 k-points): 11 s on 4 vCPUs (Intel Xeon).", "Our DFT code, HSE06 single point with band energies (13 atoms, 75 k-points, bands at 6 k-points): 98 s on 16 vCPUs (Intel Xeon).", "Our DFT code, r²SCAN single point with band energies (13 atoms, 135 k-points, bands at 4 k-points): 14 s on 4 vCPUs (Intel Xeon).", "Our DFT code, r²SCAN DFPT Γ-point phonons, permittivity and Born charges with their ground state (13 atoms, 5×5×5 k-mesh, further k-points of its own for the field's response): 51 s on 16 vCPUs (AMD EPYC).", "pydefect, finite-size charge corrections, 16 runs: 1 to 2 s each on 4 vCPUs, summing to 31 s.", "Its runs, timed or not, include those on the perfect crystal, and the semilocal search for the defect's structures."]}}